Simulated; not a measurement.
{"formula": "Rb2TiHF7", "space_group": "P2_1/m", "property": "electric field gradients and quadrupole couplings", "method": {"name": "r²SCAN", "program": "dft", "known_error": "In our tests on 74 crystals, 83 quadrupole couplings of various elements lay typically 10% from the measured ones, and within 25% four times in five, though small ones can be far off."}, "notes": ["The gradients are for atoms at rest. Vzz is the tensor's principal value of largest size. A coupling is the size of eQVzz/h, for the isotope's tabulated quadrupole moment Q (Stone, IAEA, INDC(NDS)-0833, 2021). A site's number counts its element's sites in the structure's order.", "Our tests had no ²H.", "The remaining notes are on the crystal's structure and ground state.", "The gap of a halide in r²SCAN is typically 25 to 35% too narrow, by our tests."], "caution": "Some of these results are doubtful; see the notes after them.", "structure": {"cell": {"a": 6.512, "b": 6.108, "c": 9.057, "beta": 99.97}, "sites": [["Rb", "2e", 0.1771, 0.25, 0.1613], ["Rb", "2e", 0.7681, 0.25, 0.5117], ["Ti", "2e", 0.3076, 0.25, 0.7135], ["H", "2e", 0.6482, 0.25, 0.9485], ["F", "2e", 0.2187, 0.25, 0.5048], ["F", "2e", 0.4136, 0.25, 0.9232], ["F", "2e", 0.7966, 0.25, 0.9506], ["F", "4f", 0.1104, 0.0352, 0.73], ["F", "4f", 0.4971, 0.5335, 0.3109]], "relaxed_in": "r²SCAN", "starting_structure": "a guess, made by putting other elements into another crystal's structure, and relaxing or resizing it with learned potentials"}, "values": {"sites": {"Rb1": {"Vzz_1e21_V_per_m2": -2.78, "asymmetry": 0.04, "isotope": "87Rb", "quadrupole_coupling_size_MHz": 8.97, "highest_NQR_line_MHz": 4.49}, "Rb2": {"Vzz_1e21_V_per_m2": -0.83, "asymmetry": 0.37, "isotope": "87Rb", "quadrupole_coupling_size_MHz": 2.67, "highest_NQR_line_MHz": 1.36}, "Ti": {"Vzz_1e21_V_per_m2": 1.83, "asymmetry": 0.13, "Vzz_axis": "towards a neighbouring F", "isotope": "49Ti", "quadrupole_coupling_size_MHz": 10.9, "highest_NQR_line_MHz": 2.34}, "H": {"Vzz_1e21_V_per_m2": 3.07, "asymmetry": 0.01, "isotope": "2H", "quadrupole_coupling_size_MHz": 0.212, "highest_NQR_line_MHz": 0.159}, "F1": {"Vzz_1e21_V_per_m2": 4.92, "asymmetry": 0.1}, "F2": {"Vzz_1e21_V_per_m2": 4.6, "asymmetry": 1.0}, "F3": {"Vzz_1e21_V_per_m2": 20.3, "asymmetry": 0.05}, "F4": {"Vzz_1e21_V_per_m2": 4.19, "asymmetry": 0.24}, "F5": {"Vzz_1e21_V_per_m2": 4.39, "asymmetry": 0.03}}}, "ground_state": {"method": "r²SCAN", "program": "dft", "energy_above_hull_meV_per_atom": 1, "magnetic_order": "none"}, "notes_on_the_results": {"notes": ["Where the asymmetry is near 1, Vzz's sign and axis say little."]}, "run_times": {"this_property": ["r²SCAN single point with electric field gradients (22 atoms, 120 k-points): 9 s on 16 vCPUs (Intel Xeon)."]}}